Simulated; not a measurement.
{"formula": "Na3Y3NpSe8", "space_group": "R-3m", "property": "orbital make-up of the electronic states", "method": {"name": "r²SCAN+rVV10, with Löwdin's projections of the states", "program": "our DFT code", "known_error": "In our tests on 61 crystals, our DFT code and VASP agreed within 0.05 eV on a centre and 1 point on a share nine times in ten, but another choice of orbitals often changes a share by 10 to 60% of itself, and typically moves a centre by 0.1 eV, or by 0.3 for an early metal's d and 0.7 for a metal's p."}, "notes": ["Our DFT code projects the states on free atoms' orbitals, made orthogonal by Löwdin's method, and our own script averages over energy, so counts and shares are approximate.", "A shell's centre is the mean energy of the middle 80% of its filled states, over all its element's atoms, and its marks are the means around their 10% and 90% points. Its count includes its share of the bonds, so a formally empty shell has one too.", "In reality the 5f states of Np are much changed by spin–orbit coupling and by correlation, which are left out, so their figures are only a rough guide.", "The shares of the highest filled and the lowest empty state are means over any states that are degenerate with them. Those within 0.3 eV can differ, since a flatter band nearby can outweigh that state.", "The rest of the states lies in shells that aren't named, such as most elements' outer s, or in no orbital, as between the atoms. Most metals' empty p shells aren't projected on, so their neighbours' counts and shares take in part of that weight.", "The d shells of Y and Np are wide enough to take in part of the neighbours' states, so their weight in the filled states can be too high.", "These states are calculated without spin–orbit coupling, which would split Se 4p.", "The remaining notes are on the crystal's structure and ground state.", "A partly filled 5f shell has several states in r²SCAN, and a calculation can end in one that is up to 0.1 eV per atom above the lowest, with another gap and another ranking of the magnetic orders.", "The ground state's moments on neptunium are the spins alone, without the orbital moments that spin–orbit coupling brings. The real moments on neptunium, and their order, may be quite different, or they may vanish.", "r²SCAN puts the filled 5f levels of neptunium too high and the empty ones too low, so the real gap may be much wider than r²SCAN's.", "With spin–orbit coupling a gap in r²SCAN+rVV10 is usually too narrow, so it needn't be nearer the real one than the gap without.", "r²SCAN+rVV10 can choose the wrong magnetic order, or give one to a crystal that really has none."], "caution": "The crystal's structure or ground state is in some doubt; see the notes after the results.", "structure": {"cell": {"a": 8.235, "c": 20.565}, "sites": [["Na", "9d", 0.5, 0, 0.5], ["Y", "9e", 0.5, 0, 0], ["Np", "3a", 0, 0, 0], ["Se", "6c", 0, 0, 0.2555], ["Se", "18h", 0.1653, 0.8347, 0.0767]], "relaxed_in": "r²SCAN+rVV10", "starting_structure": "a calculated one from the Alexandria database"}, "values": {"filled_shells": {"Y 4d": {"electrons_per_atom": 1.8, "centre_eV": null, "lower_mark_eV": null, "upper_mark_eV": -1.0}, "Np 6d": {"electrons_per_atom": 2.3, "centre_eV": null, "lower_mark_eV": null, "upper_mark_eV": -1.3}, "Np 5f": {"electrons_per_atom": 3.9, "centre_eV": -0.41, "lower_mark_eV": -1.5, "upper_mark_eV": -0.1}, "Se 4p": {"electrons_per_atom": 4.8, "centre_eV": -1.6, "lower_mark_eV": -2.8, "upper_mark_eV": -0.5}}, "shares_within_0.3_eV_of_the_valence_band_top_percent": {"Np 5f": 63, "Se 4p": 34, "Y 4d": 2, "the rest": 1}, "shares_within_0.3_eV_of_the_conduction_band_bottom_percent": {"Np 5f": 78, "Se 4p": 13, "Y 4d": 7, "the rest": 2}, "shares_of_the_highest_filled_state_percent": {"Np 5f": 68, "Se 4p": 29, "Y 4d": 1, "the rest": 1}, "shares_of_the_lowest_empty_state_percent": {"Np 5f": 82, "Y 4d": 9, "Se 4p": 6, "the rest": 2}}, "ground_state": {"method": "r²SCAN+rVV10", "program": "our DFT code", "energy_above_hull_meV_per_atom": 25, "magnetic_order": "antiferromagnetic"}, "notes_on_the_results": {"notes": ["Part of Y 4d lies far down, among the s bands, which pull its lower mark down to −10.4 eV, and can pull its centre too, which comes out at −2.62 eV, so neither is given as a value.", "Part of Np 6d lies far down, among the s bands, which pull its lower mark down to −11.7 eV, and can pull its centre too, which comes out at −3.34 eV, so neither is given as a value.", "Energies are from the valence-band top, and states are counted down to −12 eV, or −17 for Y 4d, Np 6d and Se 4p. A shell may have gaps between its marks, so its centre is a mean and needn't be a level. Weight in a distant band can pull a mark far out, and the centre too.", "The remaining notes are on the crystal's structure and ground state.", "The ground state's band edges weren't searched for again with spin–orbit coupling, so its gap with that may be too wide."]}, "run_times": {"this_property": ["Our DFT code, r²SCAN+rVV10 single point with density of states (30 atoms, 3×3×3 k-mesh, 245-point k-mesh for the density of states, spin-polarised): 2.1 min on 16 vCPUs (AMD EPYC)."]}}